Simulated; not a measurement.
{"formula": "CaGaNpCl6", "space_group": "P-31c", "property": "relaxed structure and formation energy", "method": {"name": "r²SCAN+rVV10", "program": "dft", "known_error": "On compounds of Pa to Cm in our tests, with or without rVV10, it missed over 50 measured formation enthalpies by 0.07 to 0.08 eV per atom and 147 volumes by 2.2% on average."}, "notes": ["A learned potential took the relaxation's first steps, and DFT finished it. No distortion of lower symmetry was looked for, except any that an order of spins or orbitals brings, so the crystal may be unstable against one.", "The values with spin–orbit coupling rest on a further run, with no atom moved and the spins started along c. All the others leave it out. With Pa to Cm we haven't tested the coupling's effect on the formation energy against measurement, and it can differ much between functionals and between programs.", "The hull is built from a list of measured and predicted phases of these elements, in the same method. Most of those were relaxed by a learned potential and then loosely by DFT, which in a few left the potential's cell as it was.", "In our tests the cohesive energies of Th to Cm missed by up to 1 eV per atom.", "Our list of phases has no other structure of this formula, so none was compared.", "A partly filled 5f shell has several states in r²SCAN, and a calculation can end in one that is up to 0.1 eV per atom above the lowest, with another gap and another ranking of the magnetic orders.", "The moments on neptunium are the spins alone, without the orbital moment, which opposes the spin and is usually as large or larger. The real moments on neptunium, and their order, may be quite different, or they may vanish.", "Neptunium has no stable isotope, so this crystal is radioactive.", "With spin–orbit coupling a gap in r²SCAN+rVV10 is usually too narrow, so it needn't be nearer the real one than the gap without.", "r²SCAN+rVV10 can choose the wrong magnetic order, or give one to a crystal that really has none."], "caution": "Some of these results are doubtful; see the notes after them.", "values": {"formation_energy_eV_per_atom": -2.15, "energy_above_hull_meV_per_atom": 122, "cohesive_energy_eV_per_atom": 4.15, "band_gap_eV": 1.97, "gap_is_direct": true, "least_direct_gap_eV": 1.97, "density_g_per_cm3": 3.45, "volume_Å3_per_atom": 29.94, "magnetic_order": "ferromagnetic", "kind_of_order_is_decided_in_this_method": false, "net_moment_μB_per_formula_unit": 4.0, "formation_energy_with_spin_orbit_eV_per_atom": -2.122, "band_gap_with_spin_orbit_eV": 1.77, "dimensions_of_bonding": 3, "is_polar": false, "nearest_neighbours_Å": {"Ca–Cl": 2.72, "Np–Cl": 2.75, "Ga–Cl": 2.99}, "neighbours": {"Ca": "6 Cl at 2.72 Å [CaCl₆ octahedron, angles 82 to 94°]", "Ga": "6 Cl at 2.99 Å [GaCl₆ octahedron, angles 85 to 95°]", "Np": "6 Cl at 2.75 Å [NpCl₆ octahedron, angles 81 to 94°]", "Cl": "1 Ca at 2.72 Å, 1 Np at 2.75 Å and 1 Ga at 2.99 Å"}, "lowest_mixture_of_other_formulas": [{"formula": "NpCl3", "space_group": "P6_3/m", "share_of_atoms": 0.444, "formation_energy_eV_per_atom": -2.533, "structure_is_from": "the Materials Project"}, {"formula": "CaCl2", "space_group": "Pbca", "share_of_atoms": 0.333, "formation_energy_eV_per_atom": -2.808, "structure_is_by_analogy": true}, {"formula": "GaCl2", "space_group": "C2/m", "share_of_atoms": 0.167, "formation_energy_eV_per_atom": -1.258, "structure_is_by_analogy": true}, {"formula": "Ga", "share_of_atoms": 0.056}], "energy_above_that_mixture_meV_per_atom": 122}, "structure": {"cell": {"a": 7.163, "c": 12.128}, "sites": [["Ca", "2c", "1/3", "2/3", 0.25], ["Ga", "2b", 0, 0, 0], ["Np", "2d", "2/3", "1/3", 0.25], ["Cl", "12i", -0.0028, 0.3554, 0.6286]], "relaxed_in": "r²SCAN+rVV10", "before_relaxation": {"source": "a calculated one from the Alexandria database", "space_group": "P-31c", "cell": {"a": 7.179, "c": 12.888}, "sites": [["Ca", "2c", "1/3", "2/3", 0.25], ["Ga", "2b", 0, 0, 0], ["Np", "2d", "2/3", "1/3", 0.25], ["Cl", "12i", 0.0015, 0.3593, 0.6337]]}}, "notes_on_the_results": {"notes": ["Through its 6 Cl, Ca shares edges with 3 Np, and corners with 6 Ga. Through its 6 Cl, Ga shares corners with 6 Ca and 6 Np. Through its 6 Cl, Np shares edges with 3 Ca, and corners with 6 Ga.", "The formation energy is relative to fcc Ca, α-Ga, α-Np and Cl₂ molecules.", "The CaCl₂ in the mixture lies 10 meV per atom below a measured form, which is in space group Pnnm (COD 1011280).", "The GaCl₂ in the mixture lies 30 meV per atom below a measured form, which is in space group Pnna (COD 2107309).", "The magnetic order is undecided, since the lowest states are too close to rank with confidence. The spins lie 7.2 Å or more apart and hardly couple, so they would be paramagnetic at all but the lowest temperatures.", "The band gap is direct, at a point near k = (0.17, 0.06, 0). Both edges of the gap belong to the majority spin. The conduction bands are as low at a point near k = (0.5, −0.22, 0.25), to within 0.01 eV. r²SCAN puts the filled 5f levels of neptunium too high and the empty ones too low, so the real gap may be much wider than r²SCAN's, as it was by 1.5 to 2 eV in our tests of three dioxides. Here k is in the reciprocal axes of the conventional cell."]}, "run_times": {"relaxation_and_ground_state": ["The learned potential PET-OMat, first guess at the structure, which DFT may not use (18 atoms): 12 s on 4 vCPUs (AMD EPYC).", "r²SCAN+rVV10 single point, 4 runs (18 atoms, spin-polarised): from 56 s (18 k-points, light settings) to 1.8 min (32 k-points) on 4 vCPUs (Intel Xeon), summing to 5.2 min.", "r²SCAN+rVV10 single point, 4 runs (36 atoms, spin-polarised, light settings): from 56 s (16 k-points) to 1.7 min (9 k-points) on 16 vCPUs (Intel Xeon), summing to 5.0 min.", "r²SCAN+rVV10 relaxation, 3 runs (18 atoms, spin-polarised): from 65 s (75 k-points, 2 steps) to 3.8 min (32 k-points, 10 steps) on 16 vCPUs (Intel Xeon), summing to 6.3 min.", "r²SCAN+rVV10 single point with band energies, 3 runs (18 atoms, spin-polarised): from 38 s (75 k-points, bands at 26 k-points) to 57 s (75 k-points, bands at 37 k-points) on 16 vCPUs (Intel Xeon), summing to 2.5 min.", "r²SCAN+rVV10+SOC single point with band energies, 2 runs (18 atoms, 18 k-points): 5.0 min (bands at 14 k-points) and 20 min (with a search for the band edges over many further k-points) on 16 vCPUs (Intel Xeon).", "Together these used 11 vCPU-hours."]}}